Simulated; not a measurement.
{"formula": "Cs2SiTeSeS", "space_group": "C2/m", "property": "orbital make-up of the electronic states", "method": {"name": "r²SCAN+rVV10, with Löwdin's projections of the states", "program": "our DFT code", "known_error": "In our tests on 61 crystals, our DFT code and VASP agreed within 0.05 eV on a centre and 1 point on a share nine times in ten, but another choice of orbitals often changes a share by 10 to 60% of itself, and typically moves a centre by 0.1 eV, or by 0.3 for an early metal's d and 0.7 for a metal's p."}, "notes": ["Our DFT code projects the states on free atoms' orbitals, made orthogonal by Löwdin's method, and our own script averages over energy, so counts and shares are approximate.", "A shell's centre is the mean energy of the middle 80% of its filled states, over all its element's atoms, and its marks are the means around their 10% and 90% points. Its count includes its share of the bonds, so a formally empty shell has one too.", "Energies are from the valence-band top, and states are counted down to −17 eV. A shell may have gaps between its marks, so its centre is a mean and needn't be a level. Weight in a distant band can pull a mark far out, and the centre too.", "The shares of the highest filled and the lowest empty state are means over any states that are degenerate with them. Those within 0.3 eV can differ, since a flatter band nearby can outweigh that state.", "The empty d shell of Cs isn't projected on, so the other atoms' shares take in part of that weight.", "These states are calculated without spin–orbit coupling, which would split Cs 5p, Se 4p and Te 5p.", "The remaining notes are on the crystal's structure and ground state.", "The gap in r²SCAN+rVV10 is typically 20 to 30% too narrow, by our tests."], "caution": "Some of these results are doubtful; see the notes after them.", "structure": {"cell": {"a": 14.337, "b": 7.462, "c": 10.427, "beta": 126.07}, "sites": [["Cs", "4i", 0.0716, 0, 0.3494], ["Cs", "4i", 0.2699, 0, 0.1609], ["Si", "4i", 0.3929, 0, 0.8323], ["Te", "4i", 0.4024, 0, 0.6045], ["Se", "4i", 0.2174, 0, 0.7749], ["S", "4g", 0, 0.2827, 0]], "relaxed_in": "r²SCAN+rVV10", "starting_structure": "a calculated one from the Open Quantum Materials Database"}, "values": {"filled_shells": {"Cs 5p": {"electrons_per_atom": 6.0, "centre_eV": -8.2, "lower_mark_eV": -8.5, "upper_mark_eV": -8.0}, "Si 3p": {"electrons_per_atom": 2.3, "centre_eV": null, "lower_mark_eV": null, "upper_mark_eV": -2.4}, "Te 5s": {"electrons_per_atom": 1.8, "centre_eV": -9.81, "lower_mark_eV": -10.5, "upper_mark_eV": -5.8}, "Te 5p": {"electrons_per_atom": 4.8, "centre_eV": -0.96, "lower_mark_eV": -3.7, "upper_mark_eV": -0.2}, "Se 4p": {"electrons_per_atom": 4.9, "centre_eV": -1.55, "lower_mark_eV": -4.5, "upper_mark_eV": -0.5}, "S 3p": {"electrons_per_atom": 4.7, "centre_eV": -3.26, "lower_mark_eV": -6.6, "upper_mark_eV": -1.1}}, "shares_within_0.3_eV_of_the_valence_band_top_percent": {"Te 5p": 72, "Se 4p": 16, "S 3p": 7, "Si 3p": 1, "the rest": 5}, "shares_within_0.3_eV_of_the_conduction_band_bottom_percent": {"S 3p": 20, "Te 5p": 11, "Si 3p": 9, "Se 4p": 6, "Te 5s": 1, "the rest": 53}, "shares_of_the_highest_filled_state_percent": {"Te 5p": 89, "S 3p": 7, "Si 3p": 1, "the rest": 3}, "shares_of_the_lowest_empty_state_percent": {"S 3p": 20, "Si 3p": 12, "Te 5p": 5, "Se 4p": 3, "the rest": 60}}, "ground_state": {"method": "r²SCAN+rVV10", "program": "our DFT code", "energy_above_hull_meV_per_atom": 1, "magnetic_order": "none"}, "notes_on_the_results": {"notes": ["Part of Si 3p lies far down, among the s bands, which pull its lower mark down to −13.0 eV, and can pull its centre too, which comes out at −5.90 eV, so neither is given as a value.", "The highest energy at which Cs 5p holds most of the states is −7.94 eV, and the next band begins 0.80 eV above that.", "The rest of the states lies in shells that aren't named, such as most elements' outer s, or in no orbital, as between the atoms. At the conduction-band bottom it is so large that the named shells are a poor description. Most metals' empty p shells aren't projected on, so their neighbours' counts and shares take in part of that weight."]}, "run_times": {"this_property": ["Our DFT code, r²SCAN+rVV10 single point with density of states (12 atoms, 4×4×4 k-mesh, 9×9×9 k-mesh for the density of states): 40 s on 16 vCPUs (AMD EPYC)."]}}